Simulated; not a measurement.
{"formula": "ScRu2Al2", "space_group": "P4/mbm", "property": "electric field gradients and quadrupole couplings", "method": {"name": "r²SCAN", "program": "dft", "known_error": "In our tests on 74 crystals, 83 quadrupole couplings of various elements lay typically 10% from the measured ones, and within 25% four times in five, though small ones can be far off."}, "notes": ["The gradients are for atoms at rest. Vzz is the tensor's principal value of largest size. A coupling is the size of eQVzz/h, for the isotope's tabulated quadrupole moment Q (Stone, IAEA, INDC(NDS)-0833, 2021)."], "caution": "Some of these results are doubtful; see the notes after them.", "structure": {"cell": {"a": 7.061, "c": 3.068}, "sites": [["Sc", "2a", 0, 0, 0], ["Ru", "4g", 0.1545, 0.6545, 0], ["Al", "4h", 0.3598, 0.8598, 0.5]], "relaxed_in": "r²SCAN", "starting_structure": "a calculated one from the Alexandria database"}, "values": {"sites": {"Sc": {"Vzz_1e21_V_per_m2": 6.89, "asymmetry": 0.0, "isotope": "45Sc", "quadrupole_coupling_size_MHz": 36.6, "highest_NQR_line_MHz": 7.85}, "Ru": {"Vzz_1e21_V_per_m2": 8.74, "asymmetry": 0.91, "isotope": "101Ru", "quadrupole_coupling_size_MHz": 97.2, "highest_NQR_line_MHz": 26.1}, "Al": {"Vzz_1e21_V_per_m2": -0.86, "asymmetry": 0.63, "Vzz_axis": "at right angles to c (towards a neighbouring Al)", "isotope": "27Al", "quadrupole_coupling_size_MHz": 3.03, "highest_NQR_line_MHz": 0.853}}}, "ground_state": {"method": "r²SCAN", "program": "dft", "energy_above_hull_meV_per_atom": 86, "magnetic_order": "none"}, "notes_on_the_results": {"notes": ["By Löwdin's projections, Al's p orbital along the axis of Vzz holds 0.75 electrons, and the two across it 0.74 each on average. These counts move charge from anions to cations, so they compare only between sites with like neighbours, and to about 0.03 electron. In our tests an imbalance of under 0.2 electron followed the gradient poorly.", "At Sc and Ru, a coarser mesh of k-points may change the gradient by up to a quarter, or by 0.04 × 10²¹ V/m² where it is small.", "Where the asymmetry is near 1, Vzz's sign and axis say little."]}, "run_times": {"this_property": ["r²SCAN single point with electric field gradients (10 atoms, 2,592 k-points): 12 s on 16 vCPUs (Intel Xeon).", "r²SCAN single point with electric field gradients (10 atoms, 1,200 k-points): 36 s on 4 vCPUs (Intel Xeon).", "r²SCAN single point (10 atoms, 550 k-points): 24 s on 4 vCPUs (Intel Xeon).", "Together these used 7.2 vCPU-minutes."]}}